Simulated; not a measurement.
{"formula": "RbZn2(BO3)Cl2", "space_group": "R32", "property": "point defect", "of": {"defect": "O vacancy"}, "method": {"name": "DD-RSH-CAM supercell at one k-point, with the atoms held where r²SCAN left them after a search in PBEsol, and corrected for its size", "program": "VASP 6.6.1, with our DFT code for the band gap and the permittivities, and pydefect 0.10.1 for the correction", "known_error": "Seven anion vacancies' levels were 0.2 eV from measured ones on average."}, "notes": ["Charges from +2 to 0 were calculated, in a supercell of 54 atoms whose images lie 9.9 Å apart. There, at one mean-value k-point, away from Γ, VASP relaxed five defect structures with PBEsol, and then, with r²SCAN, the best at each charge that the defect held. A relaxation stops, often at its first step in the second functional, once it is predicted to gain under 4 meV more in the first or 8 meV in the second, and that gain is counted. One that runs out of steps may have up to 50 meV left. The size correction (after Kumagai and Oba) uses a static permittivity of 4.5 to 5.2 by axis.", "In our tests on nine oxides of Zn, Cd or main-group metals, DD-RSH-CAM's gap was always wider than the measured one, by 0.7 eV on average. So this gap may be too wide, and levels may lie nearer one edge or both than is given.", "The remaining notes are on the crystal's structure and ground state.", "The gap in r²SCAN is typically 20 to 30% too narrow, by our tests."], "caution": "Some of these results are doubtful; see the notes after them.", "structure": {"cell": {"a": 4.972, "c": 27.379}, "sites": [["Rb", "3a", 0, 0, 0], ["Zn", "6c", 0, 0, 0.1926], ["B", "3b", 0, 0, 0.5], ["O", "9e", 0.7236, 0, 0.5], ["Cl", "6c", 0, 0, 0.275]], "relaxed_in": "r²SCAN", "starting_structure": "a calculated one from the Open Quantum Materials Database"}, "values": {"host_band_gap_eV": 8.71, "stable_charges": [2, 0], "further_charges_may_be_stable": true, "transition_levels": [{"charges": "+2/0", "above_valence_band_eV": 4.63, "below_conduction_band_eV": 4.08}]}, "ground_state": {"method": "r²SCAN", "program": "our DFT code", "energy_above_hull_meV_per_atom": 0, "magnetic_order": "none"}, "notes_on_the_results": {"notes": ["VASP then ran DD-RSH-CAM on three of the defect's structures and on the perfect cell, with the atoms held. Those are the states that were stable in r²SCAN or might become so, and the hybrid hasn't tested any other charge. The valence-band top is the perfect cell's highest level, moved by r²SCAN's step from its k-point to the true top, and the gap of 8.7 eV is DD-RSH-CAM's by our DFT code. DD-RSH-CAM's share of exact exchange falls from 100% at short range to 42% at long range, which is the inverse of the crystal's electronic permittivity, and is half way between at 0.4 Å.", "As the Fermi level rises through the gap, the defect's charge goes from +2 to 0. (+2/0) lies 4.63 eV above the valence-band top and 4.08 eV below the conduction-band bottom. It takes more than one electron at once (negative U), and there the charge +1 lies 0.34 eV higher. No negative state was found to be stable in the gap.", "Counting from the valence-band top, the study from r²SCAN's energies, in HSE06's gap of 5.6 eV, has (+2/0) at 2.24 eV. That puts (+2/0) 3.36 eV below HSE06's conduction-band bottom.", "At a charge of +2, its nearest B (at first 1.37 Å away) moves about 0.6 Å outwards. At a charge of 0, its nearest B (at first 1.37 Å away) moves about 0.15 Å inwards.", "At a charge of 0, DD-RSH-CAM leaves a force of 0.9 eV/Å, net of any in the perfect cell, on an atom, so that state might gain up to some tenths of an eV by relaxing.", "No run was made at a negative charge, since the search stops where PBEsol shows no level of the defect's own for more electrons, so such a state isn't ruled out.", "The study in r²SCAN has these doubts, which the hybrid hasn't tested. With the Fermi level at the valence-band top, Cl on O's site and a distant vacancy of Cl together cost 0.7 eV less, so there this vacancy may turn into such a pair."]}, "run_times": {"this_property": ["Our DFT code, r²SCAN DFPT permittivity and Born charges with their ground state (9 atoms, 49 k-points, further k-points of its own for the field's response): 37 s on 4 vCPUs (AMD EPYC).", "Our DFT code, RPA@r²SCAN dielectric matrix at one q-point with its ground state (9 atoms, 4 k-points, 815 empty bands, 150 eV screening cutoff): 6 s on 16 vCPUs (AMD EPYC).", "Our DFT code, DD-RSH-CAM single point (9 atoms, 32 k-points): 11 s on 16 vCPUs (AMD EPYC).", "Our DFT code, DD-RSH-CAM's screened stand-in single point with band energies (9 atoms, 32 k-points, bands at 1 k-point): 35 s on 16 vCPUs (Intel Xeon).", "Our DFT code, r²SCAN single point (9 atoms, 49 k-points): 8 s on 4 vCPUs (AMD EPYC).", "Our DFT code, HSE06 single point with band energies (9 atoms, 32 k-points, bands at 1 k-point): 23 s on 16 vCPUs (AMD EPYC).", "Our DFT code, r²SCAN single point with band energies (9 atoms, 108 k-points, bands at 4 k-points): 10 s on 4 vCPUs (AMD EPYC).", "Our DFT code, r²SCAN DFPT Γ-point phonons, permittivity and Born charges with their ground state (9 atoms, 49 k-points, further k-points of its own for the field's response): 23 s on 16 vCPUs (AMD EPYC).", "pydefect, finite-size charge corrections, 8 runs: 2 to 3 s each on 4 vCPUs, summing to 17 s.", "Its runs, timed or not, include those on the perfect crystal, and the semilocal search for the defect's structures."]}}